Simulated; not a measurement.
{"material": "amorphous Si₁₄Ga₆Te₈₀", "family": "chalcogenide glasses", "design": {"Ge": 0, "As": 0, "Sb": 0, "Si": 14, "Ga": 6, "chalcogens": {"Te": 100}}, "nominal_atomic_percent": {"Si": 14, "Ga": 6, "Te": 80.0}, "method": "A learned potential (a NEP fitted to r²SCAN-D3) cooled 16 melts of about 400 atoms from 1400 K at 0.5 K/ps in LAMMPS. The melts were cooled under 0.1 GPa, which was then released. The densities and neighbours are the potential's, at 300 K, over the 16 that stayed amorphous. The mean coordination counts an atom's neighbours, which lie within 1.18 times the sum of the covalent radii. The neighbours are counted in the same way. The rest are means over small cells, which the potential quenched faster. r²SCAN-D3 in the DFT code relaxed the atoms without spin, in a cell whose volume the potential had set, and HSE06 was run on the result. A gap lies between a cell's highest filled and lowest empty levels at Γ. The gap without tail states leaves about four orbitals per hundred atoms out of each band. The formation energy is from the elements' crystals, with no correction. The quench is many orders of magnitude faster than any real melt's, and the glass has no hydrogen or pores, so a deposited film may be denser or lighter. This composition may crystallise or unmix when it is really melted. In tests r²SCAN-D3 lowered the potential's resting cells by 20 to 75 meV/atom, so the potential's structures are approximate.", "check_against_measurements": {"summary": "This method's density was compared with 44 bulk chalcogenide glasses. It was 5% low on average and 12% low at worst, and a change between any two was off by 4.4% (root mean square). Between like glasses of one series it did no better than keeping the volume of an atom constant. The error follows the composition, for a reason that is unchecked. Ge–As–Se glasses with at most 25% Ge and at least 60% Se were 6 to 10% too light and GeS₂ 12%, while selenides with 33 to 40% Ge were within 2%, glasses with Ga within about 3%, and tellurides 0 to 5% too light. The number density is the same quantity over the known mean mass, so it has the same errors. No deposited film was compared, and nor was any gap, formation energy or coordination number.", "properties": {"density": {"bar": "met", "least_change_taken_as_resolved": "13%"}, "number density": {"bar": "met", "least_change_taken_as_resolved": "13%"}}}, "density_g_per_cm3": {"mean": 5.058, "standard_error": 0.008}, "atoms_per_nm3": {"mean": 27.643, "standard_error": 0.046}, "mean_coordination": {"mean": 2.572, "standard_error": 0.006}, "formation_energy_ev_per_atom": {"mean": 0.008, "standard_error": 0.006}, "r2scan_gap_ev": {"mean": 0.413, "standard_error": 0.064}, "r2scan_gap_without_tail_states_ev": {"mean": 1.095, "standard_error": 0.02}, "hse06_gap_ev": {"mean": 0.616, "standard_error": 0.097}, "hse06_gap_without_tail_states_ev": {"mean": 1.466, "standard_error": 0.022}, "each_glass_density_g_per_cm3": [5.054, 5.026, 5.083, 5.063, 5.086, 5.012, 5.08, 5.058, 5.048, 5.095, 5.081, 5.082, 4.996, 5.11, 5.006, 5.052], "neighbours": {"Ga": {"Si": {"number": 0.003, "distance_angstrom": 2.478}, "Te": {"number": 3.997, "distance_angstrom": 2.647}}, "Si": {"Ga": {"number": 0.001, "distance_angstrom": 2.478}, "Si": {"number": 0.179, "distance_angstrom": 2.356}, "Te": {"number": 3.82, "distance_angstrom": 2.542}}, "Te": {"Ga": {"number": 0.3, "distance_angstrom": 2.647}, "Si": {"number": 0.669, "distance_angstrom": 2.542}, "Te": {"number": 1.246, "distance_angstrom": 2.884}}}, "small_cells": {"asked": 6, "relaxed": 6, "with_hse06": 6, "whose_relaxation_ended_early": 0, "with_crystalline_order": 0}, "run_times": ["a learned potential's quench at 0.5 K/ps in LAMMPS, 4 melts to a run, 4 runs (400 atoms): 4,677 to 5,269 s each on 4 vCPUs (AMD EPYC).", "a learned potential's quench of 6 small cells in LAMMPS (78 atoms): 196 s on 4 vCPUs (AMD EPYC).", "r²SCAN-D3 relaxation, 6 runs (77 to 81 atoms): 184 to 1,385 s each on 16 vCPUs (AMD EPYC, Intel Xeon).", "r²SCAN-D3 single point, 6 runs (77 to 81 atoms): 8 to 18 s each on 16 vCPUs (AMD EPYC, Intel Xeon).", "HSE06 single point, 6 runs (77 to 81 atoms): 42 to 96 s each on 16 vCPUs (AMD EPYC, Intel Xeon)."]}